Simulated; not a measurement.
{"formula": "Y2MoO3(SeO3)3", "space_group": "P-1", "property": "point defect", "of": {"defect": "N on O's site", "site": ["O", "2i", 0.0816, 0.6001, 0.3816]}, "method": {"name": "r²SCAN supercell at one k-point, searched from several starting structures in PBEsol, corrected for its size, and set against HSE06's band edges", "program": "VASP 6.6.1, with our DFT code for the band edges and the permittivity, and pydefect 0.10.1 for the correction", "known_error": "Twenty-four acceptors' levels were 0.26 eV from measured ones on average, and mostly too deep; formation energies were 0.5 eV off for Schottky and Frenkel pairs, nearly all in halides, and a like calculation of neutral oxygen vacancies was 0.8 eV off."}, "notes": ["N₂ and O₂ are taken as no richer than at 1000 K and 1 bar, and all else is at 0 K.", "Only the nearest neighbours are listed, so longer bonds may be left out. In such a compound of Mo, HSE06's gap may be too wide as well as too narrow, and the levels' depths err with it. The edges' error also passes into the formation energies of charged states, and of those with a shallow or localised carrier.", "The remaining notes are on the crystal's structure and ground state.", "In a wide-gap oxide of Ti, V, Nb, Ta, Mo or W, the gap in r²SCAN is typically 0 to 15% below the measured edge of absorption, by our tests."], "caution": "Some of these results are doubtful; see the notes after them.", "structure": {"cell": {"a": 6.513, "b": 7.086, "c": 10.783, "alpha": 84.84, "beta": 73.19, "gamma": 86.46}, "sites": [["Y", "2i", 0.2027, 0.1825, 0.1686], ["Y", "2i", 0.2676, 0.3608, 0.4909], ["Mo", "2i", 0.2782, 0.1077, 0.7946], ["Se", "2i", 0.2026, 0.6604, 0.2167], ["Se", "2i", 0.2123, 0.8599, 0.5064], ["Se", "2i", 0.3424, 0.6368, 0.8578], ["O", "2i", 0.0402, 0.1916, 0.393], ["O", "2i", 0.0593, 0.8723, 0.1959], ["O", "2i", 0.0816, 0.6001, 0.3816], ["O", "2i", 0.1, 0.4996, 0.149], ["O", "2i", 0.1775, 0.8287, 0.8208], ["O", "2i", 0.2133, 0.1665, 0.9549], ["O", "2i", 0.2817, 0.0381, 0.5831], ["O", "2i", 0.3062, 0.3255, 0.7011], ["O", "2i", 0.3585, 0.662, 0.5403], ["O", "2i", 0.4269, 0.3453, 0.2706], ["O", "2i", 0.4499, 0.7282, 0.9617], ["O", "2i", 0.4533, 0.9752, 0.2323]], "relaxed_in": "r²SCAN", "starting_structure": "a measured one from the Crystallography Open Database"}, "values": {"host_band_gap_eV": 4.18, "stable_charges": [1, 0, -1], "transition_levels": [{"charges": "+1/0", "above_valence_band_eV": 1.43, "below_conduction_band_eV": 2.75}, {"charges": "0/-1", "above_valence_band_eV": 1.95, "below_conduction_band_eV": 2.23}], "formation_energy_with_fermi_level_at_valence_band_top_eV": {"+1": 2.84, "0": 4.27, "-1": 6.21}, "formation_energy_with_fermi_level_in_mid_gap_eV": 4.12, "growth_for_these_energies": {"favours_the_defect": "most", "chemical_potentials_from_elements_at_0_K_eV": {"N": -1.03, "O": -1.29}, "in_equilibrium_with": ["N₂ gas at 1000 K and 1 bar", "elemental Se", "solid Y₂MoO₄(SeO₃)₂ (structure by analogy)"]}, "unpaired_electrons": {"+1": 0, "0": 1, "-1": 0}, "capture_of_a_carrier": {"charge_before": 0, "captures": "electron", "zero_phonon_line_eV": 2.23, "relaxation_energy_eV": 0.96, "mean_phonon_energy_meV": 59, "huang_rhys_factor": 16.4, "classical_barrier_to_nonradiative_capture_eV": 0.42, "emission_peak_if_radiative_eV": 1.28, "emission_width_at_300_K_eV": 0.62}}, "ground_state": {"method": "r²SCAN", "program": "our DFT code", "energy_above_hull_meV_per_atom": 0, "magnetic_order": "none"}, "notes_on_the_results": {"notes": ["Charges from +1 to −1 were calculated, in a supercell of 108 atoms whose images lie 9.9 Å apart. There, at one mean-value k-point, away from Γ, VASP relaxed eleven defect structures with PBEsol, and then, with r²SCAN, the best at each charge that the defect held. A relaxation stops, often at its first step in the second functional, once it is predicted to gain under 4 meV more in the first or 8 meV in the second, and that gain is counted. One that runs out of steps may have up to 50 meV left. The size correction (after Kumagai and Oba) uses a static permittivity of 9.2 to 13.0 by axis. Of three sites it is on the one that is lowest at a charge of −1, by 0.02 and 0.05 eV in PBEsol. Its other charges were started only there, and on another site its levels may differ. Of the twelve sites that O has, only three were calculated.", "Aligned by the mean electrostatic potential, HSE06's valence-band top lies 0.60 eV below r²SCAN's, and its conduction-band bottom 0.36 eV above r²SCAN's, whose gap is 3.22 eV with the supercell's settings. Unless it is said below, a deep level stays put while those edges move, so its depth changes by that edge's shift.", "At a charge of −1, it has 1 Se at 1.70 Å and 2 Y at 2.29 to 2.37 Å, where O had 1 Se at 1.75 Å and 2 Y at 2.31 to 2.44 Å. At a charge of 0, with one unpaired electron and 65% of the atoms' spin on one N, it has 1 Se at 1.79 Å and 2 Y at 2.39 to 2.48 Å, where O had 1 Se at 1.75 Å and 2 Y at 2.31 to 2.44 Å. At a charge of +1, it has 2 Se at 1.81 to 1.89 Å and 1 Y at 2.50 Å, where O had 1 Se at 1.75 Å and 2 Y at 2.31 to 2.44 Å (of which 1 Y is now 2.78 Å away), and lies 0.5 Å off the site, and one O atom has moved 0.7 Å towards the defect's site.", "At a charge of 0 the defect can capture an electron from the conduction-band bottom, which frees 2.23 eV. The atoms then move, by 2.4 amu^½ Å in mass-weighted distance, and give 0.96 eV to phonons, so the emission peaks at 1.28 eV. Of that relaxation, 0.27 eV is the correction for the cell's size, mostly for the ions' polarisation beyond it. The motion and its forces are only those within the cell. By the forces that set off that motion, the phonons' mean energy is 59 meV, and so the Huang–Rhys factor is 16. That makes the band 0.56 eV wide at half its height in the cold, and 0.62 eV at 300 K. The two states' parabolas cross 0.42 eV up, which is the classical barrier to capture without light. Any error in HSE06's gap passes into these energies. Stiff modes rule the phonons' mean energy, so the Huang–Rhys factor is a lower bound. The electron is taken from its band's edge, though by this method it first traps itself in this crystal, by 0.72 eV, which would lower the zero-phonon line by as much. In our tests in GaN, this method's emission peaks were 0.15 to 0.9 eV too low."]}, "run_times": {"this_property": ["Our DFT code, r²SCAN single point (36 atoms, 24 k-points): 10 s on 16 vCPUs (AMD EPYC).", "Our DFT code, HSE06 single point with band energies (36 atoms, 12 k-points, bands at 3 k-points): 4.8 min on 16 vCPUs (AMD EPYC).", "Our DFT code, r²SCAN single point with band energies (36 atoms, 48 k-points, bands at 4 k-points): 17 s on 16 vCPUs (AMD EPYC).", "Our DFT code, r²SCAN DFPT Γ-point phonons, permittivity and Born charges with their ground state (36 atoms, 24 k-points, further k-points of its own for the field's response): 2.1 min on 16 vCPUs (AMD EPYC).", "pydefect, finite-size charge corrections, 12 runs: 2 to 3 s each on 4 vCPUs (AMD EPYC), summing to 28 s.", "Its runs, timed or not, include those on the perfect crystal, and any on an element, but not those behind its hull of competing phases."]}}